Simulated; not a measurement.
{"formula": "ZrCo2", "space_group": "Fd-3m", "property": "phonon spectrum", "method": {"name": "harmonic phonons by finite displacements in r²SCAN", "program": "The DFT code for the forces and phonopy 4.13 for the interpolation, with our own scripts for the force constants and sums", "known_error": "In our tests on crystals that r²SCAN makes magnetic metals, the highest optical frequency at Γ, without any longitudinal shift, was typically 4% from the measured one and at worst 19% (12 crystals), but it gave a stable ferromagnet (hcp Co) a large imaginary mode in two programs."}, "notes": ["The force constants are from frozen waves at 6 distinct wavevectors, on a superlattice that is at least 13 Å across.", "The electrons are smeared by 0.15 eV, which weakens any anomaly that comes from the Fermi surface.", "The sums over the modes are given whether or not the crystal survives to each temperature, and leave out anharmonicity, thermal expansion, the electrons' part and the spins' part.", "The k-points can move a metal's low modes far: in our tests a denser mesh raised one by half in one metal, and made a large imaginary one real in another.", "The spectrum is that of this magnetic state, and weak moments that the real metal lacks could hide an instability.", "An instability that the Fermi surface causes between the calculated wavevectors could be missed, as could a weak one to a uniform strain.", "The Debye temperature is that of a Debye spectrum with the same mean frequency, and can lie far from the usual one, which rests on the sound waves.", "The dispersion's lines are in the reciprocal axes of the conventional cell, and run from Γ up to the wave that doubles the primitive cell. A point with * is interpolated, which is least sure for the lowest branches, and can make a real mode imaginary.", "The remaining notes are on the crystal's structure and ground state.", "r²SCAN puts the magnetic metals Cr, Fe and Co too low in energy beside many of their compounds, so one that has been made can seem unstable, most of all where that element is among its competing phases.", "r²SCAN can give a metal moments that are too large, or that the real one lacks, and can choose the wrong order."], "values": {"has_imaginary_modes": false, "highest_frequency_cm-1": 322, "optical_frequencies_at_gamma_cm-1": [124, 124, 124, 157, 157, 157, 170, 170, 170, 247, 247, 249, 249, 249, 322], "frequencies_at_zone_boundary_cm-1": {"X": [65, 65, 139, 139, 154, 154, 157, 157, 205, 205, 220, 220, 225, 225, 226, 226, 283, 283], "L": [78, 78, 108, 109, 109, 154, 184, 184, 188, 204, 204, 210, 211, 211, 247, 251, 251, 301]}, "dispersion_cm-1": {"(ζ, 0, 0)": {"ζ = 0": [0, 0, 0, 124, 124, 124, 157, 157, 157, 170, 170, 170, 247, 247, 249, 249, 249, 322], "ζ = 1/4*": [37, 37, 64, 123, 123, 138, 158, 159, 159, 169, 174, 174, 244, 245, 250, 250, 251, 319], "ζ = 1/2": [64, 64, 116, 116, 116, 165, 165, 167, 169, 169, 183, 183, 237, 241, 249, 249, 258, 310], "ζ = 3/4*": [69, 69, 125, 125, 146, 159, 166, 166, 183, 196, 204, 204, 224, 234, 241, 241, 269, 298], "ζ = 1": [65, 65, 139, 139, 154, 154, 157, 157, 205, 205, 220, 220, 225, 225, 226, 226, 283, 283]}, "(ζ, ζ, 0)": {"ζ = 0": [0, 0, 0, 124, 124, 124, 157, 157, 157, 170, 170, 170, 247, 247, 249, 249, 249, 322], "ζ = 1/4*": [42, 51, 88, 124, 130, 134, 156, 156, 168, 171, 178, 182, 240, 243, 249, 251, 254, 316], "ζ = 1/2": [64, 76, 114, 127, 137, 156, 164, 166, 181, 190, 191, 217, 217, 235, 245, 248, 259, 301], "ζ = 3/4*": [65, 71, 125, 140, 141, 156, 175, 184, 189, 200, 201, 208, 226, 229, 234, 239, 274, 288], "ζ = 1": [65, 65, 139, 139, 154, 154, 157, 157, 205, 205, 220, 220, 225, 225, 226, 226, 283, 283]}, "(ζ, ζ, ζ)": {"ζ = 0": [0, 0, 0, 124, 124, 124, 157, 157, 157, 170, 170, 170, 247, 247, 249, 249, 249, 322], "ζ = 1/8*": [29, 29, 58, 125, 125, 131, 156, 157, 157, 171, 174, 174, 245, 245, 250, 250, 251, 320], "ζ = 1/4*": [52, 52, 101, 124, 124, 141, 155, 166, 166, 180, 180, 186, 238, 238, 251, 251, 254, 313], "ζ = 3/8*": [70, 70, 108, 115, 115, 154, 170, 180, 180, 189, 189, 203, 226, 226, 251, 251, 252, 305], "ζ = 1/2": [78, 78, 108, 109, 109, 154, 184, 184, 188, 204, 204, 210, 211, 211, 247, 251, 251, 301]}}, "density_of_states": {"bin_width_cm-1": 20, "percent_of_modes": [0, 0, 1, 10, 0, 6, 8, 9, 12, 13, 9, 10, 12, 3, 3, 2, 0]}, "mean_frequency_cm-1": 182, "mean_frequency_by_element_cm-1": {"Zr": 139, "Co": 204}, "debye_temperature_of_the_mean_frequency_K": 350, "widest_gap_cm-1": 0, "zero_point_energy_meV_per_atom": 33.9, "vibrational_free_energy_meV_per_atom": {"50 K": 34, "100 K": 31, "200 K": 14, "298 K": -13, "600 K": -139, "1000 K": -365}, "vibrational_entropy_J_per_K_mol_atoms": {"50 K": 2.4, "100 K": 9.2, "200 K": 22.0, "298 K": 30.9, "600 K": 47.7, "1000 K": 60.3}, "isochoric_heat_capacity_J_per_K_mol_atoms": {"50 K": 5.5, "100 K": 14.6, "200 K": 21.4, "298 K": 23.2, "600 K": 24.5, "1000 K": 24.8}, "isochoric_specific_heat_at_298_K_J_per_g_K": 0.333, "mean_on_site_force_constant_N_per_m": {"Zr": 122, "Co": 155}, "rms_displacement_along_one_axis_at_298_K_Å": {"Zr": 0.088, "Co": 0.069}, "rms_displacement_along_one_axis_at_0_K_Å": {"Zr": 0.04, "Co": 0.04}}, "measured": ["Measured: Debye temperature 420 K (from elastic constants)."], "structure": {"origin_choice": 2, "cell": {"a": 6.946}, "sites": [["Zr", "8a", 0.125, 0.125, 0.125], ["Co", "16d", 0.5, 0.5, 0.5]], "relaxed_in": "r²SCAN", "starting_structure": "a measured one from the Crystallography Open Database"}, "ground_state": {"method": "r²SCAN", "program": "dft", "energy_above_hull_meV_per_atom": 34, "magnetic_order": "ferromagnetic"}, "notes_on_the_results": {"notes": ["The zone's boundary is listed only where a wave doubles the cell. The softest mode there has 94% of its kinetic energy on Zr, and moves the atoms mostly across the wavevector. Zr moves furthest.", "The spectrum has no gap wider than 6 cm⁻¹.", "The forces are those of its calculated ferromagnetic order at 0 K."]}, "run_times": {"this_property": ["r²SCAN single point (6 atoms, 1,024 k-points, spin-polarised): 26 s on 4 vCPUs (Intel Xeon).", "r²SCAN single point, 14 runs (spin-polarised): from 53 s (12 atoms, 512 k-points) to 8.0 min (24 atoms, 256 k-points) on 16 vCPUs, summing to 54 min.", "phonopy, phonon spectrum and thermal properties from given force constants (6 atoms): 1 s on 4 vCPUs (AMD EPYC).", "phonopy, phonon density of states from given force constants (6 atoms): 2 s on 4 vCPUs (AMD EPYC).", "phonopy, phonon dispersion from given force constants (6 atoms): 2 s on 4 vCPUs (AMD EPYC).", "Together these used 14 vCPU-hours."]}}